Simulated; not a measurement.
{"formula": "Mo2NiPt", "space_group": "Pmm2", "property": "magnetic ground state among collinear orders", "method": {"name": "r²SCAN", "program": "dft", "known_error": "On metals of V to Ni other than oxides and halides in our tests, it told rightly whether a magnet has a net moment or is an antiferromagnet in 82 of 96, made strong magnets' net moments 14% too large on average, and gave moments to 13 of 22 that have no magnetic order. Its competing phases and elements may have used any of our builds. Put on one zero, their energies agreed within 0.13 meV per atom in nine of ten, but about one magnetic run in fifty ended in another state."}, "notes": ["The moments are spins alone, and a site's is that within a sphere whose radius is about 0.4 of its atom's shortest bond.", "The values with spin–orbit coupling rest on a further run, with no atom moved and the spins started along c. All the others leave it out.", "Moments that are too large can reverse the polarisation's sign, as they do in iron.", "In our tests r²SCAN made most magnetic metals' net moments too large, a few by over half. A weak moment can be several times too large, and even a large one may not be real."], "caution": "Some of these results are doubtful; see the notes after them.", "structure": {"cell": {"a": 2.682, "b": 4.359, "c": 4.838}, "sites": [["Mo", "1a", 0, 0, 0], ["Mo", "1b", 0, 0.5, 0.3273], ["Ni", "1c", 0.5, 0, 0.4933], ["Pt", "1d", 0.5, 0.5, 0.8102]], "relaxed_in": "r²SCAN", "starting_structure": "a calculated one from the Alexandria database"}, "values": {"magnetic_order": "ferromagnetic", "kind_of_order_is_decided_in_this_method": false, "net_moment_μB_per_formula_unit": 0.28, "magnetisation_T": 0.057, "site_moments_μB": {"Ni": 0.25}, "spin_polarisation_at_fermi_level_percent": -7, "with_spin_orbit": {"sizes_of_spin_moments_μB": {"Ni": 0.23}, "net_spin_moment_μB_per_formula_unit": 0.26}, "without_it_on_the_same_k_points": {"sizes_of_spin_moments_μB": {"Ni": 0.24}, "net_spin_moment_μB_per_formula_unit": 0.26}, "list_of_orders": [{"order": "parallel spins", "energy_meV_per_magnetic_atom": 0}, {"order": "spins opposed in all of the Ni–Ni pairs at 4.84 Å", "energy_meV_per_magnetic_atom": 2.0}, {"order": "no moments", "energy_meV_per_magnetic_atom": 2.8}]}, "ground_state": {"method": "r²SCAN", "program": "dft", "energy_above_hull_meV_per_atom": 41}, "notes_on_the_results": {"notes": ["By their coarse meshes of k-points, the list's energies can be several meV off.", "The polarisation is averaged over about 0.1 eV, and is negative since it favours the minority spin.", "The magnetic order is undecided, since the lowest states are too close to rank with confidence. The values are for one of them. DFT often gives a metal weak moments that the real one lacks, so this one's may not be real.", "This is the lowest state found from nine collinear starts. The list's distances and energies, per Ni, are from rougher runs with fewer k-points, on the structure relaxed from parallel spins. With the two compared states relaxed and with the full k-points, the best other state, which has no moments, lies 0.9 meV per Ni higher."]}}